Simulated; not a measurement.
{"formula": "NbMoIr2", "space_group": "P4/mmm", "property": "orbital make-up of the electronic states", "method": {"name": "r²SCAN, with Löwdin's projections of the states", "program": "our DFT code", "known_error": "In our tests on 61 crystals, our DFT code and VASP agreed within 0.05 eV on a centre and 1 point on a share nine times in ten, but another choice of orbitals often changes a share by 10 to 60% of itself, and typically moves a centre by 0.1 eV, or by 0.3 for an early metal's d and 0.7 for a metal's p."}, "notes": ["Our DFT code projects the states on free atoms' orbitals, made orthogonal by Löwdin's method, and our own script averages over energy, so counts and shares are approximate.", "A shell's centre is the mean energy of the middle 80% of its filled states, over all its element's atoms, and its marks are the means around their 10% and 90% points. Its count includes its share of the bonds, so a formally empty shell has one too.", "Energies are from the Fermi level, and states are counted down to −12 eV, or −17 for Nb 4d and Mo 4d. A shell may have gaps between its marks, so its centre is a mean and needn't be a level. Weight in a distant band can pull a mark far out, and the centre too.", "Densities of states are of both spins, and are converged to about 5%, except beside narrow peaks and in dips. Those at the Fermi level are averaged over about 0.1 eV, so beside a steep edge they take in its tail.", "The rest of the states lies in shells that aren't named, such as most elements' outer s, or in no orbital, as between the atoms. Most metals' empty p shells aren't projected on, so their neighbours' counts and shares take in part of that weight.", "These states are calculated without spin–orbit coupling, which would split Ir 5d."], "structure": {"cell": {"a": 3.956, "c": 3.902}, "sites": [["Nb", "1a", 0, 0, 0], ["Mo", "1c", 0.5, 0.5, 0], ["Ir", "2e", 0, 0.5, 0.5]], "relaxed_in": "r²SCAN", "starting_structure": "a calculated one from the Alexandria database"}, "values": {"filled_shells": {"Nb 4d": {"electrons_per_atom": 4.2, "centre_eV": -2.85, "lower_mark_eV": -5.6, "upper_mark_eV": -0.5}, "Mo 4d": {"electrons_per_atom": 5.2, "centre_eV": -2.65, "lower_mark_eV": -5.5, "upper_mark_eV": -0.5}, "Ir 5d": {"electrons_per_atom": 7.8, "centre_eV": -3.27, "lower_mark_eV": -5.4, "upper_mark_eV": -1.0}}, "states_at_the_fermi_level_per_eV_per_atom": 0.73, "mean_states_per_eV_per_atom_in_ranges_from_the_fermi_level": {"−1.5 to 0 eV": 1.09, "−0.3 to 0 eV": 0.92, "0 to 0.3 eV": 0.59, "0 to 1.5 eV": 0.57}, "shares_at_the_fermi_level_percent": {"Mo 4d": 35, "Ir 5d": 32, "Nb 4d": 21, "the rest": 12}, "states_at_the_fermi_level_per_eV_per_atom_of_its_element": {"Nb 4d": 0.62, "Mo 4d": 1.02, "Ir 5d": 0.47}}, "ground_state": {"method": "r²SCAN", "program": "our DFT code", "energy_above_hull_meV_per_atom": 28, "magnetic_order": "none"}, "notes_on_the_results": {"notes": ["Within 1.5 eV of the Fermi level the density of states, per eV and atom and averaged over about 0.1 eV, is highest (1.38) at −1.20 eV. Within 1.5 eV of the Fermi level it is lowest (0.44) at +0.45 eV."]}, "run_times": {"this_property": ["Our DFT code, r²SCAN single point with density of states (4 atoms, 9×9×9 k-mesh, 17×17×17 k-mesh for the density of states): 20 s on 4 vCPUs (AMD EPYC)."]}}